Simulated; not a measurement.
{"formula": "SrNi2(PO4)2", "space_group": "R-3", "property": "band gap", "method": {"name": "HSE06, without phonons or spin–orbit coupling", "program": "dft", "known_error": "In our tests on 44 magnetic insulators of 3d metals, HSE06 missed the measured gap, mostly an edge of absorption, by 0.7 eV on average, and was usually too wide."}, "notes": ["HSE06's band edges were sought on its k-mesh, at points where the ground state's bands lie at or near their edges, and where its own levels pointed to a narrower gap. So a place that symmetry doesn't fix is usually taken from those bands, and is only rough.", "Excitations within a partly filled d shell can absorb light far below this gap.", "Coordinates of k are in the reciprocal axes of the conventional cell.", "The remaining notes are on the crystal's structure and ground state.", "r²SCAN+U can choose the wrong magnetic order, or give one to a crystal that really has none."], "caution": "The crystal's structure or ground state is in some doubt; see the notes after the results.", "structure": {"cell": {"a": 4.778, "c": 22.12}, "sites": [["Sr", "3a", 0, 0, 0], ["Ni", "6c", 0, 0, 0.1698], ["P", "6c", 0, 0, 0.4219], ["O", "6c", 0, 0, 0.3537], ["O", "18f", 0.0127, 0.3146, 0.5551]], "relaxed_in": "r²SCAN+U (U = 2.4 eV on Ni)", "starting_structure": "a calculated one from the Open Quantum Materials Database"}, "values": {"band_gap_eV": 5.62, "gap_type": "direct", "valence_top_at": "near k = (0.64, −0.32, 0.29)", "conduction_bottom_at": "near k = (0.64, −0.32, 0.29)", "least_direct_gap_eV": 5.62, "sizes_of_the_largest_moments_within_atomic_spheres_μB": {"Ni": 1.73}}, "ground_state": {"method": "r²SCAN+U", "program": "dft", "energy_above_hull_meV_per_atom": 0, "band_gap_eV": 4.34, "magnetic_order": "antiferromagnetic"}, "notes_on_the_results": {"notes": ["The remaining notes are on the crystal's structure and ground state.", "In rougher runs, whose k-points may differ, another magnetic order lies only 0.3 meV per Ni above the one that is given, and has a gap in r²SCAN+U that is about 0.3 eV narrower."]}, "run_times": {"this_property": ["HSE06 single point with band energies (13 atoms, 32 k-points, bands at 3 k-points, spin-polarised): 41 s on 16 vCPUs (AMD EPYC)."]}}